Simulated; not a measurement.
{"formula": "V3PdAu", "space_group": "I4mm", "property": "electric field gradients and quadrupole couplings", "method": {"name": "r²SCAN", "program": "our DFT code", "known_error": "These runs use our DFT code's usual PAW data, as the ground state did."}, "notes": ["The gradients are for atoms at rest. Vzz is the tensor's principal value of largest size. A coupling is the size of eQVzz/h, for the isotope's tabulated quadrupole moment Q (Stone, IAEA, INDC(NDS)-0833, 2021). A site's number counts its element's sites in the structure's order.", "Spin–orbit coupling is left out, which can move the gradients at and beside Au. In our tests it moved some heavy elements' by next to nothing, and Bi's in Bi₂Se₃ by over half.", "The gradients are those of the magnetic state, whose order, uneven filling of the orbitals or slight distortion can give a site a gradient or an asymmetry that the structure's symmetry forbids. Where it makes a site's atoms differ, the largest is given. An NQR line leaves out the hyperfine field of that order, which would split it."], "caution": "Some of these results are doubtful; see the notes after them.", "values": {"sites": {"V1": {"Vzz_1e21_V_per_m2": 0.88, "asymmetry": 0.07, "isotope": "51V", "quadrupole_coupling_size_MHz": 1.11, "highest_NQR_line_MHz": 0.238}, "V2": {"Vzz_1e21_V_per_m2": 0.97, "asymmetry": 0.23, "isotope": "51V", "quadrupole_coupling_size_MHz": 1.22, "highest_NQR_line_MHz": 0.259}, "V3": {"Vzz_1e21_V_per_m2": 2.95, "asymmetry": 0.0, "isotope": "51V", "quadrupole_coupling_size_MHz": 3.7, "highest_NQR_line_MHz": 0.794}, "Pd": {"Vzz_1e21_V_per_m2": -5.29, "asymmetry": 0.04, "isotope": "105Pd", "quadrupole_coupling_size_MHz": 84.4, "highest_NQR_line_MHz": 25.3}, "Au": {"Vzz_1e21_V_per_m2": -12.3, "asymmetry": 0.0, "Vzz_axis": "along c (towards a neighbouring V)", "isotope": "197Au", "quadrupole_coupling_size_MHz": 162, "highest_NQR_line_MHz": 81.2}}}, "structure": {"cell": {"a": 3.056, "c": 15.635}, "sites": [["V", "2a", 0, 0, 0], ["V", "2a", 0, 0, 0.1799], ["V", "2a", 0, 0, 0.5888], ["Pd", "2a", 0, 0, 0.775], ["Au", "2a", 0, 0, 0.3945]], "relaxed_in": "r²SCAN", "starting_structure": "a calculated one from the Open Quantum Materials Database"}, "ground_state": {"method": "r²SCAN", "program": "our DFT code", "energy_above_hull_meV_per_atom": 0, "magnetic_order": "antiferromagnetic"}, "notes_on_the_results": {"notes": ["By Löwdin's projections in our DFT code, Au's d orbitals hold 9.64 electrons, and dxy + dx²−y² − (dxz + dyz)/2 − dz² is +0.02, with z along the axis of Vzz. These counts move charge from anions to cations, so they compare only between sites with like neighbours, and to about 0.03 electron. A positive imbalance makes Vzz more positive, but uneven p orbitals, which aren't counted, often outweigh it.", "The gradient at Pd is what is left of large parts that cancel. In our repeats of gradients over 0.3 × 10²¹ V/m² that passed our other checks, our DFT code's and VASP's sizes differed by over a quarter at 3 of 36 sites of Pd.", "The gradient at Au is less sure than the known error says. Those of linear gold(I) were 11 to 38% too small, and those of square-planar gold(III) up to 1.9 mm/s off, most of all where the measured one is near zero.", "At V1, V2, V3 and Pd, a coarser mesh of k-points may change the gradient by up to a quarter, or by 0.04 × 10²¹ V/m² where it is small.", "The remaining notes are on the crystal's structure and ground state.", "Only some starts reach its moments, and DFT often gives such a metal moments that the real one lacks, so this one's may not be real."]}, "run_times": {"this_property": ["Our DFT code, r²SCAN single point with electric field gradients (10 atoms, 2,880 k-points, spin-polarised): 77 s on 16 vCPUs (Intel Xeon).", "Our DFT code, r²SCAN single point with electric field gradients on a coarser k-mesh as a check (10 atoms, 1,350 k-points, spin-polarised): 2.0 min on 16 vCPUs (Intel Xeon).", "Our DFT code, r²SCAN single point (10 atoms, 576 k-points, spin-polarised): 51 s on 16 vCPUs (AMD EPYC).", "Together these used 66 vCPU-minutes."]}}